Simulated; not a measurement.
{"formula": "K3BiSc2Se6", "space_group": "C2/m", "property": "effective masses", "method": {"name": "r²SCAN+rVV10 without spin–orbit coupling or phonons, as the bare bands' conductivity masses, averaged over each edge's carriers at 300 K", "program": "The DFT code and BoltzTraP2 26.3.1", "known_error": "Without spin–orbit coupling, masses in compounds of Tl, Pb, Bi, Po or At can be far off, and in our tests on two lead chalcogenides were about four times the measured ones or more."}, "notes": ["A carrier's mass is the harmonic mean over directions.", "The distance to the next band is the least at one k-point, among the states within 0.1 eV of the edge.", "Spin–orbit coupling on its heavy atoms can change the masses markedly.", "Coordinates of k are in the reciprocal axes of the conventional cell.", "The remaining notes are on the crystal's structure and ground state.", "With spin–orbit coupling a gap in r²SCAN+rVV10 is usually too narrow, so it needn't be nearer the real one than the gap without."], "caution": "The crystal's structure or ground state is in some doubt; see the notes after the results.", "values": {"electron_mass_mₑ": 1.7, "electron_masses_by_direction_mₑ": {"at 12° from [101]": 1.2, "along b": 2.0, "at 18° from [10−1]": 2.1}, "electron_density_of_states_mass_mₑ": 2.3, "effective_density_of_conduction_states_at_300_K_per_cm3": 8.7e+19, "conduction_bottom_at": "zone-boundary point k = (0, 1, 0)", "distance_to_the_next_conduction_band_eV": 0.03, "hole_mass_mₑ": 1.2, "hole_masses_by_direction_mₑ": {"along a": 0.75, "along b": 0.92, "normal to the ab plane": 12}, "hole_density_of_states_mass_mₑ": 4.6, "effective_density_of_valence_states_at_300_K_per_cm3": 2.5e+20, "valence_top_at": "near k = (0.2, 0, −0.12)", "distance_to_the_next_valence_band_eV": 0.15}, "structure": {"cell": {"a": 7.075, "b": 12.253, "c": 7.877, "beta": 107.47}, "sites": [["K", "2a", 0, 0, 0], ["K", "4g", 0, 0.339, 0], ["Bi", "2d", 0, 0.5, 0.5], ["Sc", "4h", 0, 0.1674, 0.5], ["Se", "4i", 0.2147, 0, 0.7007], ["Se", "8j", 0.2438, 0.3239, 0.7027]], "relaxed_in": "r²SCAN+rVV10", "starting_structure": "a calculated one from the Alexandria database"}, "ground_state": {"method": "r²SCAN+rVV10", "program": "dft", "energy_above_hull_meV_per_atom": 6, "magnetic_order": "none"}, "notes_on_the_results": {"notes": ["The remaining notes are on the crystal's structure and ground state.", "Spin–orbit coupling narrows the gap in r²SCAN+rVV10 little, if at all. In our tests on such compounds of Pb, Bi or Po, that gap was typically 20 to 30% narrower than HSE06's, which may itself be too wide."]}, "run_times": {"this_property": ["r²SCAN+rVV10 single point with band energies, 6 runs (12 atoms, 30 k-points): from 10 s (bands at 55 k-points) to 43 s (bands at 320 k-points) on 16 vCPUs (Intel Xeon), summing to 3.2 min.", "r²SCAN+rVV10 single point with band energies (12 atoms, 30 k-points, bands at 1 k-point): 12 s on 4 vCPUs (Intel Xeon).", "BoltzTraP2, band interpolation and Boltzmann transport (12 atoms, 8 bands, 647 irreducible k-points): 43 s on 4 vCPUs (Intel Xeon).", "Together these used 54 vCPU-minutes."]}}